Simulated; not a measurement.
{"property": "XPS core-level shifts at a defect", "host": "hexagonal La₂O₃", "formula": "La2O3", "space_group": "P-3m1", "defect": "Ge on a site of La next to Ge on a site of La", "symbol": "Ge_La–Ge_La(0)", "charge": 0, "series": ["Core-level shifts of Ge in hexagonal La₂O₃", "Core-level shifts of the host's atoms around a guest on a site of La next to Ge on a site of La in hexagonal La₂O₃"], "method": "Every value is calculated by DFT, and not measured, in the plane-wave PAW program VASP 6.6.1. The cell has 120 sites, on a lattice from r²SCAN in our DFT code, with one mean-value k-point, a cutoff of 410 eV, a finer grid for the density than usual and the PAW files Ge_d_GW, La and O. The start is the lowest state of this charge in an earlier search of many sites, shapes and spins, in r²SCAN and HSE06. Its relaxation is in the meta-GGA r²SCAN, as a closed shell. That state's bonds, charges and core levels are used to choose at most three atoms, within 5.5 Å of the defect. On that structure, r²SCAN, the screened hybrid HSE06 and the GGA PBEsol give each one's binding energy as the difference of two total energies (ΔSCF), without and with a whole core hole. Its electron leaves the cell, the valence electrons relax, and the atoms and the other core electrons are held. The hole has no spin, and there is no spin–orbit coupling. Such an energy holds a constant of the PAW file, so only its shift is given, from a reference in the same supercell. Our own code aligns each cell with the perfect one by its far atoms' core levels, and takes out the potential of a charged defect's images, as Kumagai and Oba's point charges (Phys. Rev. B 89, 195205) in the crystal's calculated static permittivity. Bader charges are from critic2, with the smooth valence density summed in the whole density's basins, so they can differ from all-electron ones. The warm-ups start from neutral atoms' density, which in a charged cell draws a harmless warning from VASP's mixer (BRMIX).", "definitions": "A positive shift is to a higher binding energy. It's that between two peaks of one sample, with one Fermi level, in the limit of few defects. A defect that moves the Fermi level also moves all the peaks together, which isn't counted. A charged defect's own potential is counted, with no screening by free carriers or by a nearby defect of the other sign. The initial-state part is from the Kohn–Sham core level in the ground state, and the screening part is the rest, which is negative where the electrons screen the hole better than at the reference. The final state is the one that an SCF with a closed shell reached, and there are no satellites, widths or intensities. Few atoms lie beside a dilute defect, so a shift doesn't show that its peak could be seen. A small v is a vacancy.", "lab_check": "This method missed its lab check, whose mark was a mean miss of 25%. On 36 shifts of a host's atom with one or two known bonds changed, r²SCAN's mean miss was 0.63 eV, or 56% of the measured shifts' mean size (59% in HSE06 and 52% in PBEsol). Of the 34 that were measured at 0.3 eV or more, it gave 33 the right sign and 1 almost no shift, but it gave the smaller shift of Si–H in silicon the wrong sign. All are lines of O, C, Si, Ge or As, so no metal's line was checked, and none was measured at a lone defect in a bulk crystal. They are of the same bond at a surface, at an interface or in a film, where its strain, screening and charge differ. Our shift was too large in 13 of the 14 where our defect was charged (mostly O–H), and too small in 15 of the 22 where it was neutral. On 6 shifts between two forms of a guest, mostly in heavily doped or implanted samples, r²SCAN's mean miss was 2.55 eV (89%), with every sign right. Most of that miss is from two shifts in SiO₂ between forms of opposite charge, which it made about 2.5 times too large.", "known_error": "In our tests in r²SCAN, a cell about twice as large moved 35 shifts at 16 charged defects by a mean 0.02 eV (1.5% of their mean size) and at most 0.08, and 12 shifts at 6 neutral ones by a mean 0.04 eV (6%) and at most 0.15, at a deep defect in silicon. A cutoff of 600 eV with harder PAW files for the light elements moved 20 shifts by a mean 0.01 eV (0.7%). Like atoms' core levels in the perfect cells differ by up to 0.04 eV, and mostly by under 0.01, so a shift of under 0.1 eV means little. Searching 61 defects again, with three times the random moves, found a lower state at 7 of their 183 stable charges (4%).", "lines": [{"line": "Ge 2p", "atom": "Ge1", "which": "the defect's own Ge", "neighbours_in_r²SCAN": "3 O at 1.91 to 2.07 Å", "Bader_charge_in_r²SCAN_e": 1.26, "against": "the line of Ge_La(+1) in the same crystal", "shift_eV": {"r²SCAN": -1.27, "HSE06": -1.27, "PBEsol": -1.17}, "agreement_between_methods": "The three methods agree on the sign. They span 0.10 eV, or 8% of their mean size.", "parts_in_r²SCAN_eV": {"initial_state": -1.01, "screening": -0.26}, "alignment_and_images_included_in_r²SCAN_eV": -0.21, "reference_sites_in_r²SCAN": [{"neighbours": "4 O at 1.77 to 1.82 Å", "Bader_charge_e": 2.36}]}, {"line": "Ge 2p", "atom": "Ge2", "which": "the defect's own Ge", "neighbours_in_r²SCAN": "4 O at 1.76 to 1.82 Å", "Bader_charge_in_r²SCAN_e": 2.36, "against": "the line of Ge_La(+1) in the same crystal", "shift_eV": {"r²SCAN": -0.2, "HSE06": -0.2, "PBEsol": -0.2}, "agreement_between_methods": "The three methods agree on the sign. They span 0.00 eV, or 0% of their mean size.", "parts_in_r²SCAN_eV": {"initial_state": -0.15, "screening": -0.05}, "alignment_and_images_included_in_r²SCAN_eV": -0.21, "reference_sites_in_r²SCAN": [{"neighbours": "4 O at 1.77 to 1.82 Å", "Bader_charge_e": 2.36}]}, {"line": "O 1s", "atom": "O6", "which": "the O whose bonds the defect changes most, or one of several such, which is on or near a site of its own, 1.8 Å from the nearest part of the defect", "neighbours_in_r²SCAN": "2 Ge at 1.82 to 2.07 Å and 2 La at 2.63 Å", "Bader_charge_in_r²SCAN_e": -1.35, "against": "the line of O on the same kind of site in the perfect crystal", "shift_eV": {"r²SCAN": 1.29, "HSE06": 1.32, "PBEsol": 1.16}, "shift_from_the_mean_line_of_all_its_sites_eV": {"r²SCAN": 1.42, "HSE06": 1.45, "PBEsol": 1.29}, "agreement_between_methods": "The three methods agree on the sign. They span 0.16 eV, or 13% of their mean size.", "parts_in_r²SCAN_eV": {"initial_state": 1.13, "screening": 0.16}, "alignment_and_images_included_in_r²SCAN_eV": -0.24, "reference_sites_in_r²SCAN": [{"share": 0.33, "neighbours": "6 La at 2.73 Å", "Bader_charge_e": -1.44, "shift_from_the_mean_eV": -0.27}, {"is_this_atom's": true, "share": 0.67, "neighbours": "4 La at 2.37 to 2.45 Å", "Bader_charge_e": -1.37, "shift_from_the_mean_eV": 0.13}]}], "structure_in_r²SCAN": {"shape": "One Ge lies on a 7-fold site of La, with 3 O at 1.91 to 2.07 Å. One Ge lies 0.75 Å from a 7-fold site of La, with 4 O at 1.76 to 1.82 Å. Those two atoms are 3.45 Å apart. Of the host's other atoms, these have drawn together: La–O from 3.68 to 2.90 Å.", "largest_force_eV_per_Å": 0.03, "triplet_above_the_closed_shell_at_this_structure_and_k_point_eV": 3.37, "nearest_and_most_shifted_atoms": {"columns": "atom, x, y and z (Å from the defect's middle), Bader charge (e), and initial-state shift (eV; Ge 2p, La 3d and O 1s) from its own site in the perfect crystal, or for one of the defect's own atoms from its reference", "rows": ["Ge1 0.991 -0.568 1.290 +1.26 -1.01", "Ge2 -0.991 0.568 -1.289 +2.36 -0.15", "O3 0.359 -0.206 -2.107 -1.33 +0.80", "O4 -1.085 2.347 -1.401 -1.35 +0.95", "O5 -2.579 -0.241 -1.386 -1.35 +0.95", "O6 -0.660 0.379 0.488 -1.35 +1.13", "O7 2.386 0.364 0.371 -1.37 +0.45", "O8 0.880 -2.247 0.378 -1.37 +0.45", "O9 3.174 -1.808 2.603 -1.40 -0.19", "O10 -1.462 -1.829 2.681 -1.40 -0.17", "O11 0.882 2.213 2.632 -1.40 -0.23", "La12 -3.017 -0.557 1.198 +2.10 +0.13", "La13 -1.023 2.884 1.209 +2.11 +0.16", "O14 -1.265 -2.050 -3.621 -1.39 -0.40", "O15 0.869 -0.460 4.804 -1.37 -0.03", "La16 0.847 -2.727 4.074 +2.10 +0.15", "O17 1.149 2.080 -3.674 -1.40 -0.34"]}, "references": {"Ge_La(+1)": "One Ge lies 0.79 Å from a 7-fold site of La, with 4 O at 1.77 to 1.82 Å."}, "primitive_cell_Å": ["3.9352 0.0000 0.0000", "-1.9676 3.4080 0.0000", "0.0000 0.0000 6.1270"], "supercell_matrix": [[2, 4, 0], [2, -2, 0], [-1, -2, -2]], "nearest_image_Å": 13.6}, "run_times": ["r²SCAN relaxation in VASP, with core levels and a triplet's single point, 2 runs (120 atoms): 2,466 to 4,039 s each on 16 vCPUs (AMD EPYC).", "r²SCAN relaxation of the perfect cell in VASP, with core levels (120 atoms): 924 s on 16 vCPUs (AMD EPYC).", "r²SCAN single point in VASP, for Bader charges, with no result: 3,294 s on 16 vCPUs (AMD EPYC).", "r²SCAN single point in VASP, and its Bader charges in critic2 (120 atoms): 334 s on 32 vCPUs (AMD EPYC).", "r²SCAN single point in VASP, and its Bader charges in critic2, 2 runs (120 atoms): 813 to 978 s each on 16 vCPUs (AMD EPYC).", "r²SCAN single points without a core hole and with each, in VASP, from a semilocal warm-up, 3 runs (120 atoms): 2,161 to 2,828 s each on 16 vCPUs (AMD EPYC).", "HSE06 single point without a core hole, in VASP, from a semilocal warm-up, 3 runs (120 atoms): 1,515 to 1,922 s each on 16 vCPUs (AMD EPYC, Intel Xeon).", "HSE06 single point with a core hole, in VASP, from a semilocal warm-up, 6 runs (120 atoms): 1,311 to 1,891 s each on 16 vCPUs (AMD EPYC, Intel Xeon).", "PBEsol single points without a core hole and with each, in VASP, from a semilocal warm-up, 3 runs (120 atoms): 292 to 1,022 s each on 16 vCPUs (AMD EPYC, Intel Xeon).", "PBEsol single point without a core hole, in VASP, from a semilocal warm-up (120 atoms): 240 s on 16 vCPUs (AMD EPYC)."]}